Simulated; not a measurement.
{"material": "A free film of polar orthorhombic (Pca2₁) HfO2 with (010) faces, 12 layers of cations thick, at its crystal's own lattice, bare", "series": ["A free film of polar orthorhombic (Pca2₁) HfO2 with (010) faces, at its crystal's own lattice, bare. What changes is the thickness.", "A free film of HfO2 with faces that come from the fluorite cube's {100}, 12 layers of cations thick, at its crystal's own lattice, bare. What changes is the phase and its face.", "A free film of a compound in the phase polar orthorhombic (Pca2₁) with (010) faces, 12 layers of cations thick, at its crystal's own lattice, bare. What changes is the compound."], "method": "Plane-wave PAW DFT in VASP 6.6.1, with static nuclei and a 600 eV cutoff, on a neutral periodic film of Hf24O48 with 14 Å of vacuum and a dipole correction. It was cut from the crystal's r²SCAN+rVV10 structure (indexed on a cell of 5.225, 5.015 and 5.038 Å at 90.0°, 90.0° and 90.0°), with a face of 5.038 × 5.225 Å at 90.0°. Energies are on a 2×2 k-mesh that is shifted off Γ. Levels are on a 2×2 one with Γ, which can miss a band's edge, and so are HSE06's energies, as differences from r²SCAN+rVV10's. One-shot HSE06 is HSE06's energy and levels on r²SCAN+rVV10's orbitals, without self-consistency. There is no vibrational energy, substrate or electrode. The learned potential PET-MAD, with an electrostatic term of ours, relaxed 373 arrangements of a face on 2 cuts of the crystal, with the inside held, and then 36 whole films. It also relaxed 26 starts made from the forms that like films take at another thickness or strain, in a smaller cell or in a like compound. With steps from PET-MAD, r²SCAN+rVV10 relaxed 10 structures, and this is the lowest that keeps the phase. The others ended +0.14, +0.26, +0.28, +0.31, +0.33, +0.36, +0.40, +0.52 and -0.53 eV from it. No larger cell was searched, and no other phase unless this film or a like one fell into it. Every atom was free, with no symmetry. The other functionals' values are single points on that structure and on its crystal's. By our own marks, a film keeps its phase if at most a twentieth of its middle layers' bonds break, as few are new, and as vectors they lie within 0.35 Å of the crystal's on average. A bond that moves by over 1.2 Å counts as broken.", "known_errors": ["r²SCAN+rVV10's bare surface energies, as means over Wulff shapes, against 17 measured on oxides, nearly all by calorimetry on powders: 28% off on average (our mark is 25%), and 7 are too large in size; the changes between them are 79% off (mark 50%), and 37 of 49 go the right way. This missed our marks. The measurements disagree too: monoclinic ZrO2 has 3.45 J/m² by its heat of solution (Radha et al., 2009), and 1.93 by that of adsorbing water (Drazin and Castro, 2015).", "r²SCAN+rVV10's shifts of the outer atoms, against 18 from diffraction on TiO2, Al2O3, MgO and ZnO: 64% off on average (our mark is 40%), and 12 are too large in size; 16 of 18 have the right sign. This missed our marks.", "The crystals' ionisation energies in HSE06, one-shot or self-consistent, against 9 from photoemission on oxides and GaN: 7% off on average (our mark is 10%), and 3 are too large in size; the changes between them are 71% off (mark 50%), and 24 of 27 go the right way. This missed our marks.", "A search with twice the effort, from another seed, found a lower form, by over 0.02 J/m², in 0 of 40 bare films that keep their phase. The largest gain was 0.00 J/m², or 0% of their mean surface energy.", "The records give the forms so found, but a film with no such start may have missed as much.", "In PBEsol, Quantum ESPRESSO's energies for each area differ from VASP's by 1.1% on average, in 82 of our bare films.", "On average over the 348 of our bare HfO2 films that had both, one-shot HSE06 differs from self-consistent HSE06 by 0.3% in the energy for each area, +0.05 eV (+0.6%) in the ionisation energy and +0.13 eV (+2.5%) in the gap.", "Another code, our DFT code, with its own PAW files, puts the polar, antipolar and tetragonal crystals' r²SCAN+rVV10 energies over the monoclinic's within 2.1 meV per cation of VASP's, and within 3.5%."], "doubts": ["Some of these results are doubtful; see the notes after them."], "thickness_at_the_crystal's_density_nm": 3.01, "r²SCAN+rVV10_phase": "Of the 68 bonds that its middle has as cut, it has broken 0, and it has made 0 new. As vectors they lie 0.00 Å from the crystal's. The coordination there is 6.8. So it keeps its phase. It is only metastable, as another film that was found lies 0.53 eV a cell (22 meV per cation) lower in r²SCAN+rVV10, at the same lattice. Of the 72 bonds that that one's middle has as cut, it has broken 24, and it has made 8 new. As vectors they lie 1.03 Å from the crystal's. The coordination there is 6.8. So it has left its phase, as it was cut. Of the compound's crystals that we calculated, each turned and strained to fit, the nearest to its middle is monoclinic (P2₁/c), with the atoms a root-mean-square 0.02 Å off, and the next is non-polar orthorhombic (Pbcn), at 0.43 Å.", "energies": {"about": "The film's energy over that of its crystal, for the area of its two faces, so it's their mean.", "surface_energy_J_per_m2": {"r²SCAN+rVV10": 2.33, "r²SCAN": 2.079, "PBEsol": 1.915, "LDA": 2.131, "one-shot HSE06": 1.932, "spread_as_percent_of_the_main_value": 18}, "the_compound's_usual_phase": "monoclinic (P2₁/c)", "the_film's_energy_over_that_phase's_crystal_meV_per_cation": {"r²SCAN+rVV10": 363.8, "r²SCAN": 346.3, "PBEsol": 322.1, "LDA": 340.3, "one-shot HSE06": 336.4}, "its_own_crystal's_part_of_that_meV_per_cation": {"r²SCAN+rVV10": 44.8, "r²SCAN": 61.7, "PBEsol": 60.0, "LDA": 48.6, "one-shot HSE06": 71.9}}, "r²SCAN+rVV10_stress": {"about": "The film's stress beyond its crystal's, as the mean of its two faces. It's positive where a face would shrink, and x is along the cell's first axis.", "surface_stress_N_per_m": {"xx": -2.17, "yy": 1.2, "xy": 0.0}}, "r²SCAN+rVV10_polarisation": {"cations'_mean_shift_against_the_anions_along_x_y_and_the_normal_A": {"in_the_crystal": [-0.287, 0.0, 0.0], "in_the_film's_middle": [-0.288, 0.0, 0.0]}, "about_that_shift": "The film's is the crystal's, plus the mean change in each middle cation's offset from the centre of the 8 anions that are its nearest in the unstrained crystal.", "that_shift_in_the_middle_along_the_crystal's_as_percent_of_it": 100}, "levels_eV": {"the_top's_vacuum_over_the_bottom's": {"r²SCAN+rVV10": 0.0, "r²SCAN": 0.0, "PBEsol": 0.0, "LDA": 0.0}, "about_the_edges": "Against the vacuum beside each face. The film's own edges are its last filled and first empty levels, wherever in the film they lie. The crystal's edges are those of the bulk, placed by the mean potential at the middle layers' cations, so they leave out surface states and confinement.", "the_film's_own_edges": {"r²SCAN+rVV10": {"top": {"ionisation_energy": 7.44, "electron_affinity": 3.11}, "bottom": {"ionisation_energy": 7.44, "electron_affinity": 3.11}, "gap": 4.33}, "one-shot HSE06": {"top": {"ionisation_energy": 8.18, "electron_affinity": 2.67}, "bottom": {"ionisation_energy": 8.18, "electron_affinity": 2.67}, "gap": 5.51}}, "the_crystal's_edges": {"r²SCAN+rVV10": {"top": {"ionisation_energy": 7.75, "electron_affinity": 2.74}, "bottom": {"ionisation_energy": 7.75, "electron_affinity": 2.74}, "gap": 5.01}, "one-shot HSE06": {"top": {"ionisation_energy": 8.5, "electron_affinity": 2.23}, "bottom": {"ionisation_energy": 8.5, "electron_affinity": 2.23}, "gap": 6.27}}}, "r²SCAN+rVV10_structure": {"about": "Coordinations are Hoppe's effective ones, with their weighted bond lengths. An anion's charge is Bader's, with its hydrogens'. A face's anions are those down to 1.2 Å under its outer layer of cations.", "space_group_within_0.05_A": "Pca2_1", "its_cut_leaves_two_like_faces": true, "the_crystal": {"coordination": 6.8, "bond_A": 2.131, "bader_charge_e": 2.66, "anions": ["4 O on 3 cations at 2.10 Å, -1.32 e", "4 O on 4 cations at 2.17 Å, -1.34 e"]}, "layers_of_cations_from_the_top": {"coordination": [5.4, 6.8, 6.9, 6.8, 6.8, 6.8, 6.8, 6.8, 6.8, 6.9, 6.8, 5.4], "bond_A": [2.075, 2.127, 2.135, 2.131, 2.131, 2.131, 2.131, 2.131, 2.131, 2.135, 2.127, 2.075], "bader_charge_e": [2.57, 2.65, 2.66, 2.66, 2.66, 2.66, 2.66, 2.66, 2.66, 2.66, 2.65, 2.57]}, "spacings_between_them_A": [2.25, 2.691, 2.32, 2.688, 2.327, 2.687, 2.327, 2.688, 2.321, 2.691, 2.249], "their_changes_from_the_crystal's_percent": [-3.4, 0.2, -0.3, 0.0, 0.0, 0.0, 0.0, 0.0, -0.3, 0.2, -3.4], "each_face's_anions_and_any_foreign_ones_inside": {"top": ["2 O on 2 cations at 1.98 Å, -1.23 e", "2 O on 4 cations at 2.21 Å, -1.36 e"], "bottom": ["2 O on 2 cations at 1.98 Å, -1.23 e", "2 O on 4 cations at 2.21 Å, -1.36 e"]}, "cell_A": [[5.038, 0.0, 0.0], [0.0, 5.225, 0.0], [0.0, 0.0, 43.2]], "fractional_positions": {"O": "0.8884 0.6509 0.8380; 0.3883 0.8501 0.8379; 0.9780 0.2293 0.7963; 0.4780 0.2715 0.7963; 0.9911 0.7527 0.7823; 0.4911 0.7481 0.7823; 0.1078 0.3726 0.7410; 0.6079 0.1281 0.7410; 0.1147 0.8749 0.7228; 0.6147 0.6257 0.7228; 0.4923 0.2627 0.6790; 0.9923 0.2378 0.6790; 0.9923 0.7373 0.6691; 0.4923 0.7632 0.6691; 0.6079 0.1307 0.6246; 0.1079 0.3697 0.6246; 0.1088 0.8697 0.6075; 0.6088 0.6307 0.6075; 0.4940 0.2645 0.5628; 0.9940 0.2357 0.5628; 0.9941 0.7356 0.5533; 0.4941 0.7646 0.5533; 0.6084 0.1310 0.5085; 0.1084 0.3691 0.5085; 0.1085 0.8691 0.4915; 0.6085 0.6310 0.4915; 0.4943 0.2645 0.4467; 0.9943 0.2355 0.4467; 0.9942 0.7356 0.4372; 0.4942 0.7644 0.4372; 0.6092 0.1305 0.3925; 0.1092 0.3695 0.3925; 0.1085 0.8694 0.3754; 0.6085 0.6305 0.3754; 0.4931 0.2630 0.3309; 0.9931 0.2370 0.3309; 0.9931 0.7375 0.3210; 0.4931 0.7624 0.3210; 0.6156 0.1253 0.2772; 0.1155 0.3746 0.2772; 0.1088 0.8722 0.2590; 0.6088 0.6277 0.2590; 0.4921 0.2476 0.2177; 0.9921 0.2522 0.2177; 0.4791 0.7710 0.2037; 0.9791 0.7288 0.2036; 0.3893 0.3496 0.1621; 0.8894 0.1503 0.1620", "Hf": "0.2185 0.5655 0.8153; 0.7185 0.9353 0.8153; 0.2364 0.0440 0.7632; 0.7364 0.4568 0.7632; 0.2437 0.5359 0.7009; 0.7436 0.9648 0.7009; 0.7425 0.4663 0.6472; 0.2425 0.0342 0.6472; 0.7440 0.9670 0.5850; 0.2440 0.5334 0.5850; 0.7440 0.4670 0.5311; 0.2440 0.0332 0.5311; 0.7442 0.9670 0.4689; 0.2442 0.5331 0.4689; 0.7443 0.4668 0.4150; 0.2443 0.0333 0.4150; 0.2432 0.5339 0.3528; 0.7432 0.9661 0.3528; 0.7445 0.4644 0.2991; 0.2445 0.0356 0.2991; 0.7374 0.9563 0.2368; 0.2374 0.5436 0.2368; 0.7196 0.4348 0.1847; 0.2196 0.0650 0.1847"}}, "notes_on_the_results": {"doubts": ["Any faces with which it leaves its phase are passed over, so its faces needn't be those that it has at other thicknesses.", "No barrier towards the lower film was calculated, so this one may only rest on a shoulder on the way there."]}, "run_times": ["a crystal's r²SCAN+rVV10 relaxation in VASP, with steps from PET-MAD, 6 runs (12 atoms): 264 to 519 s each on 8 vCPUs (AMD EPYC).", "a search of the faces with the learned potential PET-MAD, 3 runs (72 atoms): 188 to 420 s each on 16 vCPUs (AMD EPYC, Intel Xeon).", "a film's r²SCAN+rVV10 relaxation in VASP, with steps from PET-MAD, 11 runs (72 atoms): 369 to 2,717 s each on 32 vCPUs (AMD EPYC).", "relaxations with the learned potential PET-MAD, 5 runs (72 atoms): 28 to 123 s each on 8 vCPUs (AMD EPYC).", "a film's single points in VASP, in r²SCAN+rVV10, r²SCAN, PBEsol and the LDA, with Bader's charges by critic2 (72 atoms): 824 s on 32 vCPUs (Intel Xeon).", "a film's one-shot HSE06 single point in VASP, after one in r²SCAN+rVV10 (72 atoms): 1,747 s on 16 vCPUs (Intel Xeon).", "a crystal's single points in VASP, in r²SCAN+rVV10, r²SCAN, PBEsol and the LDA, with Bader's charges by critic2, 2 runs (12 atoms): 212 to 257 s each on 8 vCPUs (AMD EPYC).", "a crystal's one-shot HSE06 single point in VASP, after one in r²SCAN+rVV10, 3 runs (12 atoms): 124 to 157 s each on 8 vCPUs (AMD EPYC).", "a crystal's r²SCAN+rVV10 relaxation in VASP, with steps from PET-MAD, 3 runs (12 to 24 atoms): 415 to 482 s each on 16 vCPUs (AMD EPYC).", "a crystal's single points in VASP, in r²SCAN+rVV10, r²SCAN, PBEsol and the LDA, with Bader's charges by critic2 (12 atoms): 176 s on 16 vCPUs (AMD EPYC)."]}